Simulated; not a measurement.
{"formula": "Ba5Pt2Sn", "space_group": "I4/mcm", "property": "band gap", "method": {"name": "HSE06, without phonons or spin–orbit coupling", "program": "dft", "known_error": "In our tests HSE06 closed several narrow gaps, of up to 0.3 eV, and an optical one of 0.75 eV. A zero can also be false where the real crystal has a lower symmetry."}, "caution": "The crystal's structure or ground state is in some doubt; see the notes after the results.", "structure": {"cell": {"a": 8.621, "c": 15.922}, "sites": [["Ba", "4c", 0, 0, 0], ["Ba", "16l", 0.1721, 0.6721, 0.1346], ["Pt", "8h", 0.3805, 0.8805, 0], ["Sn", "4a", 0, 0, 0.25]], "relaxed_in": "r²SCAN", "starting_structure": "a guess, made by putting other elements into another crystal's structure, and relaxing or resizing it with learned potentials"}, "values": {"band_gap_eV": 0.0}, "ground_state": {"method": "r²SCAN", "program": "dft", "energy_above_hull_meV_per_atom": 23, "band_gap_eV": 0.0, "band_gap_with_spin_orbit_eV": 0.0, "magnetic_order": "ferromagnetic", "kind_of_order_is_decided_in_this_method": false}, "notes_on_the_results": {"notes": ["Neither spin has a gap at the Fermi level in HSE06.", "Most of the net moment is lost in this run of HSE06.", "The remaining notes are on the crystal's structure and ground state.", "The magnetic order is undecided, since the lowest states are too close to rank with confidence. DFT often gives a metal weak moments that the real one lacks, so this one's may not be real."]}, "run_times": {"this_property": ["HSE06 single point with band energies (16 atoms, 32 k-points, bands at 8 k-points, spin-polarised): 1.7 min on 32 vCPUs (AMD EPYC)."]}}